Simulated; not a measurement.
{"formula": "SnGeTe2", "space_group": "Pm", "property": "refractive index and optical absorption", "method": {"name": "r²SCAN with spin–orbit coupling, by independent particles, with the shift that would give HSE06's gap without the coupling, and without excitons, local fields or phonons", "program": "dft"}, "notes": ["Optical spectrum by independent particles, in the DFT code with r²SCAN and spin–orbit coupling, on the structure that r²SCAN+rVV10 relaxed, without excitons, local fields or phonons. Each transition is smeared by 0.1 eV, which limits how well an onset is placed.", "The remaining notes are on the crystal's structure and ground state.", "With spin–orbit coupling a gap in r²SCAN+rVV10 is usually too narrow, so it needn't be nearer the real one than the gap without."], "caution": "Some of these results are doubtful; see the notes after them.", "values": {"refractive_index_at_589_nm": null, "onset_of_direct_absorption_at_1_per_μm_eV": null}, "structure": {"cell": {"a": 4.478, "b": 4.32, "c": 6.234, "beta": 92.43}, "sites": [["Sn", "1a", 0, 0, 0], ["Ge", "1b", 0.4589, 0.5, 0.5198], ["Te", "1a", 0.0429, 0, 0.4858], ["Te", "1b", 0.5253, 0.5, 0.9706]], "relaxed_in": "r²SCAN+rVV10", "starting_structure": "an ordered model of a disordered alloy, made by putting other elements into a structure from the Materials Project or the Crystallography Open Database and relaxing it with the learned potential PET-OMat"}, "ground_state": {"method": "r²SCAN+rVV10", "program": "dft", "energy_above_hull_meV_per_atom": 34, "magnetic_order": "none"}, "notes_on_the_results": {"notes": ["Since the unshifted direct gap with the coupling is so narrow, none of the figures in these notes is given as a value.", "Every transition is moved up by 0.09 eV, which without the coupling would make the least direct gap 0.25 eV, as in HSE06. The coupling narrows r²SCAN's least direct gap by 0.12 eV, to 0.04 eV, which the shift makes 0.13 eV. It narrows r²SCAN's band gap by 0.12 eV, and the same change turns the 0.25 eV in HSE06 into 0.13 eV.", "Averaged over polarisations, absorption reaches 1 per μm (10⁴ cm⁻¹) at 0.46 eV, which is 0.33 eV above the band gap of 0.13 eV, and 10 per μm at 0.90 eV. At 589 nm (2.10 eV) it is 105 per μm. Direct absorption that is under 1 per μm, but can still matter in a thick piece, begins at the least direct gap of 0.13 eV.", "Some polarisation reaches 1 per μm at 0.16 eV, and at 0.52 eV all of them do, a spread of 0.36 eV. The first polarisation lies at 18° from c and the last nearly perpendicular to the ab plane, 7° apart. In between, the strongest absorption falls back to 1.0 per μm, at 0.26 eV.", "Up to 7 eV, the mean ε₂ has peaks of 50 at 1.9 eV and 5.1 at 5.9 eV.", "With the ions held, the mean permittivity is 39.78 in the static limit, for a long-wave index of 6.31 and a birefringence of 0.560. At 589 nm the mean refractive index is 4.81 (4.61 along b, 4.74 at 41° from c and 5.09 at 38° from a), with a birefringence of 0.474. That photon's energy lies above the direct gap, so the index there is the real part of a complex one, and can change fast with the wavelength. The mean index doesn't rise from 656 nm to 486, where it is 5.67 and 2.94, so it has no Abbe number.", "Sunlight (AM1.5G) offers 69.0 mA/cm² above the band gap of 0.13 eV, of which a film 500 nm thick on a mirror, with no reflection at its front, absorbs 67.0. With only the radiative loss of a perfect absorber with that gap, the film's efficiency would be 0.4%.", "Without the coupling, by the same functional and shift, absorption would reach 1 per μm at 0.53 eV, which is 0.28 eV above its band gap of 0.25 eV; the spread between polarisations would be 0.19 eV; at 589 nm the absorption would be 108 per μm and the index 4.86; the film's efficiency would be 2.8%.", "The shift exceeds the unshifted direct gap with the coupling, so the strength of the absorption near the edge is uncertain. The coupling could be strong enough here to have inverted the bands, which this crystal's symmetry wouldn't show. If it has, this isn't an ordinary insulator's spectrum. With the coupling the unshifted direct gap is under 0.15 eV. In this sum one k-point at so narrow a gap stands for its whole cell of the mesh, or is missed, so the absorption near the edge and the permittivity can be out several times over.", "The remaining notes are on the crystal's structure and ground state.", "In r²SCAN+rVV10, a gap as narrow as this crystal's is often half the real one, or less."], "on_the_method": {"known_error": "Our tests don't cover a spectrum that fails its checks."}}, "run_times": {"this_property": ["r²SCAN single point, 2 runs (4 atoms): 5 s (72 k-points) and 12 s (336 k-points) on 4 vCPUs (AMD EPYC).", "r²SCAN single point with band energies, 3 runs (4 atoms, 200 k-points): from 9 s (bands at 5 k-points) to 18 s (bands at 313 k-points) on 4 vCPUs (AMD EPYC), summing to 37 s.", "HSE06 single point with band energies, 3 runs (4 atoms, 144 k-points, bands at 5 k-points): 19 to 25 s each on 16 vCPUs (AMD EPYC), summing to 64 s.", "r²SCAN+SOC single point with band energies (4 atoms, 120 k-points, with a search for the band edges over many further k-points): 9 s on 16 vCPUs (AMD EPYC).", "r²SCAN+SOC ground state and band symmetries (4 atoms, 144 k-points): 20 s on 16 vCPUs (AMD EPYC).", "r²SCAN+SOC single point with independent-particle optics (4 atoms, 200 k-points, 5,400-point k-mesh for the optics, 44 empty bands): 8.7 min on 16 vCPUs (AMD EPYC).", "r²SCAN single point with independent-particle optics (4 atoms, 200 k-points, 5,400-point k-mesh for the optics, 22 empty bands): 87 s on 16 vCPUs (AMD EPYC).", "r²SCAN single point with independent-particle optics (4 atoms, 280 k-points, 22 empty bands): 14 min on 4 vCPUs (AMD EPYC).", "Together these used 4.1 vCPU-hours."]}}